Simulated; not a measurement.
{"formula": "Rb3HCl2", "space_group": "P-3m1", "property": "effective masses", "method": {"name": "r²SCAN+rVV10 without spin–orbit coupling or phonons, as the bare bands' conductivity masses, averaged over each edge's carriers at 300 K", "program": "The DFT code and BoltzTraP2 26.3.1", "known_error": "We have no test on bands as narrow as its holes', whose masses depend strongly on the functional, and whose real carriers often hop as small polarons, while in our tests the electrons' masses of 12 semiconductors were 8% off HSE06's."}, "notes": ["A carrier's mass is the harmonic mean over directions.", "The distance to the next band is the least at one k-point, among the states within 0.1 eV of the edge.", "Values are capped at 50 mₑ. A heavier mass is only rough, and the interpolation's noise can make it far too light.", "The remaining notes are on the crystal's structure and ground state.", "The gap in r²SCAN+rVV10 is typically 20 to 30% too narrow, by our tests."], "structure": {"cell": {"a": 4.497, "c": 11.082}, "sites": [["Rb", "1a", 0, 0, 0], ["Rb", "2d", "1/3", "2/3", 0.3531], ["H", "1b", 0, 0, 0.5], ["Cl", "2d", "1/3", "2/3", 0.8235]], "relaxed_in": "r²SCAN+rVV10", "starting_structure": "a calculated one from the Open Quantum Materials Database"}, "values": {"electron_mass_mₑ": 0.49, "electron_masses_by_direction_mₑ": {"in the ab plane": 0.5, "along c": 0.46}, "electron_density_of_states_mass_mₑ": 0.48, "effective_density_of_conduction_states_at_300_K_per_cm3": 8.4e+18, "conduction_bottom_at": "A", "distance_to_the_next_conduction_band_eV": 1.2, "hole_mass_mₑ": 8.4, "hole_masses_by_direction_mₑ": {"in the ab plane": 5.6, "along c": "over 50"}, "hole_density_of_states_mass_mₑ": 13, "effective_density_of_valence_states_at_300_K_per_cm3": 1.2e+21, "valence_top_at": "H", "distance_to_the_next_valence_band_eV": 2.05}, "ground_state": {"method": "r²SCAN+rVV10", "program": "dft", "energy_above_hull_meV_per_atom": 12, "magnetic_order": "none"}, "notes_on_the_results": {"notes": ["Holes, whose edge lies at H: 5.61 mₑ in the ab plane and 8800 along c, with a harmonic mean of 8.41. Their density-of-states mass, with all bands and valleys, is 13.1 mₑ. At the edge's own wavevector, the next band lies 2.32 eV lower. Among the states within 0.1 eV of the edge, that vertical distance falls to about 2.05 eV."]}, "run_times": {"this_property": ["r²SCAN+rVV10 single point with band energies, 3 runs (6 atoms, 50 k-points): from 5 s (bands at 31 k-points) to 15 s (bands at 72 k-points) on 4 vCPUs (Intel Xeon), summing to 29 s.", "r²SCAN+rVV10 single point with band energies, 3 runs (6 atoms, 50 k-points): from 4 s (bands at 158 k-points) to 5 s (bands at 320 k-points) on 16 vCPUs, summing to 13 s.", "BoltzTraP2, band interpolation and Boltzmann transport (6 atoms, 2 bands, 243 irreducible k-points): 12 s on 4 vCPUs (AMD EPYC).", "Together these used 6.2 vCPU-minutes."]}}